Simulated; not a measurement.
{"formula": "MgTiF6", "space_group": "Fm-3m", "property": "refractive index and optical absorption", "method": {"name": "r²SCAN by independent particles, moved to HSE06's gap, without excitons, local fields, phonons or spin–orbit coupling", "program": "dft", "known_error": "In our tests on 54 crystals with direct gaps over 1.2 eV, it missed the refractive index measured below the gap by 3% on average, while Abbe numbers were about a quarter too high, and absorption near the edge was often only half the measured."}, "notes": ["The onsets share the error of HSE06's gap. We have no test on such crystals, and in our tests on other compounds of early transition metals HSE06 was usually wider than the measured gap, mostly an edge of absorption, by 0.4 to 1.0 eV.", "The remaining notes are on the crystal's structure and ground state.", "The gap of a halide in r²SCAN is typically 25 to 35% too narrow, by our tests."], "structure": {"cell": {"a": 7.688}, "sites": [["Mg", "4a", 0, 0, 0], ["Ti", "4b", 0.5, 0.5, 0.5], ["F", "24e", 0.2571, 0, 0]], "relaxed_in": "r²SCAN", "starting_structure": "a calculated one from the Alexandria database"}, "values": {"refractive_index_at_long_wavelengths": 1.47, "electronic_permittivity": 2.17, "refractive_index_at_589_nm": 1.49, "abbe_number": 48, "onset_of_direct_absorption_at_1_per_μm_eV": 6.9, "onset_above_band_gap_eV": 0.04, "onset_of_direct_absorption_at_10_per_μm_eV": 7.34, "direct_absorption_at_589_nm_per_μm": 0, "efficiency_of_an_ideal_solar_cell_0.5_μm_thick_by_direct_absorption_percent": 0.0}, "ground_state": {"method": "r²SCAN", "program": "dft", "energy_above_hull_meV_per_atom": 0, "magnetic_order": "none"}, "notes_on_the_results": {"notes": ["Every transition is moved up by 1.67 eV, which makes the least direct gap 6.86 eV, as in HSE06. That is also its band gap.", "The transition across r²SCAN's least direct gap, at Γ, is forbidden or nearly so: its Kane energy 2|p|²/m is under 0.01 eV. The first transition at that point whose mean Kane energy is 1 eV or more lies 0.62 eV higher.", "Up to 14 eV, the mean ε₂, smoothed, has peaks of 6.7 at 7.6 eV, 0.34 at 9.0 eV, 1.8 at 10.4 eV and 3.9 at 11.5 eV."]}, "run_times": {"this_property": ["HSE06 single point (8 atoms, 4×4×4 k-mesh): 4 s on 16 vCPUs (AMD EPYC).", "r²SCAN single point with independent-particle optics, 2 runs (8 atoms, 5×5×5 k-mesh): 5 s (1 k-point for the optics, 21 empty bands) and 12 s (30 empty bands) on 4 vCPUs (AMD EPYC).", "Together these used 2.2 vCPU-minutes."]}}